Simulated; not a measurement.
{"formula": "Na6PbO5", "space_group": "I4mm", "property": "large polarons", "method": {"name": "r²SCAN, by Fröhlich's model and Feynman's solution of it, from the band masses, the Born charges and the vibrations at Γ", "program": "dft", "known_error": "In our tests on six simple semiconductors and halides, the electrons' coupling lay within 20% of the value that follows from measurements in five (listed by Devreese, arXiv:cond-mat/0004497) and was half of it in CuCl (whose measured phonon we took from memory), and holes, edges of d or f bands and compounds of Pb, Bi or Po weren't tested."}, "notes": ["Spin–orbit coupling is left out. Where an edge is made of the levels of Pb, other than s levels, it can change that carrier's mass severalfold, and the other values change with the mass.", "Masses are in electron masses, at the polar phonons' energy from each band edge, and α is the Fröhlich coupling. The model leaves out short-range forces, which can trap a carrier whatever its α.", "Here k is in the reciprocal vectors of the cell that is given.", "The remaining notes are on the crystal's structure and ground state.", "The gap in r²SCAN is typically 20 to 30% too narrow, by our tests."], "structure": {"cell": {"a": 7.71, "c": 5.522}, "sites": [["Na", "4b", 0, 0.5, 0], ["Na", "8c", 0.1986, 0.1986, 0.098], ["Pb", "2a", 0, 0, 0.6578], ["O", "2a", 0, 0, 0.2748], ["O", "8d", 0.2725, 0, 0.7603]], "relaxed_in": "r²SCAN", "starting_structure": "a calculated one from the Materials Project"}, "values": {"electron_frohlich_coupling": 1.79, "electron_polaron_binding_meV": 97, "electron_polaron_mass_m_e": 0.52, "hole_frohlich_coupling": 5.6, "hole_polaron_binding_meV": null, "hole_polaron_mass_m_e": null, "mean_longitudinal_polar_phonon_meV": 53}, "ground_state": {"method": "r²SCAN", "program": "dft", "energy_above_hull_meV_per_atom": 0, "magnetic_order": "none"}, "notes_on_the_results": {"notes": ["ε∞ is 3.31 and ε₀ is 8.22, and 1/ε∞ − 1/ε₀, as a mean over directions, is 0.180. The longitudinal polar modes that screen most lie between 37 and 70 meV.", "Electrons, at Γ: the conductivity mass is 0.37, and α uses ⟨√m⟩² = 0.37. Summed over the polar modes, α is 1.79, and with a mean phonon of 53 meV the length √(ħ/2mω) is 13.9 Å. The polaron is bound by 97.0 meV, and its mass is 0.52.", "Holes, at Γ: the conductivity mass is 3.4, and α uses ⟨√m⟩² = 3.6. Summed over the polar modes, α is 5.60, and with a mean phonon of 53 meV the length √(ħ/2mω) is 4.5 Å. The polaron is bound by 326 meV, and its mass is 22. The polaron's binding and mass count as no value, since so strongly coupled a carrier may well trap itself and hop, which a large polaron's model doesn't describe. Another valley at the zone-boundary point k = (0.5, 0.5, 0.5), 0.06 eV further from the gap, is left out."]}, "run_times": {"this_property": ["r²SCAN DFPT Γ-point phonons, permittivity and Born charges with their ground state (12 atoms, 96 k-points, further k-points of its own for the field's response): 34 s on 16 vCPUs (AMD EPYC).", "r²SCAN single point with band energies, 4 runs (12 atoms, 4×4×4 k-mesh): from 10 s (bands at 12 k-points) to 16 s (bands at 49 k-points) on 4 vCPUs (AMD EPYC), summing to 49 s.", "Together these used 12 vCPU-minutes."]}}